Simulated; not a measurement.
{"formula": "HfMnB4", "space_group": "Cmmm", "property": "magnetocrystalline anisotropy and orbital moments", "method": {"name": "r²SCAN with spin–orbit coupling, in the projected form, by second variation, summed by tetrahedra", "program": "dft", "known_error": "On 20 ferromagnetic metals in our tests, given their measured structures and orders, it had the measured easy direction for 16 and the anisotropy constant within a factor of two for 10, but another order can reverse its sign. r²SCAN has no unique form for spins that can tilt. On 60 random magnets with small cells, in the DFT code but with smearing, older PAW data and coarser k-meshes, the spin–orbit part in its multicollinear form, which we trust less, differed from the projected form's by a median of 21%, and had the other sign for 6. In the projected form, second variation came within 10% of self-consistent runs for 56 of the 58 of those that had both."}, "notes": ["With so heavy an element, second variation can be a third off a self-consistent result.", "The anisotropy is for 0 K, and includes the dipolar energy. We haven't tested the orbital moments against measurements.", "The remaining notes are on the crystal's structure and ground state.", "r²SCAN can give a metal moments that are too large, or that the real one lacks, and can choose the wrong order."], "structure": {"cell": {"a": 7.12, "b": 9.071, "c": 3.257}, "sites": [["Hf", "4i", 0, 0.2004, 0], ["Mn", "4g", 0.3249, 0, 0], ["B", "4h", 0.1207, 0, 0.5], ["B", "4j", 0, 0.406, 0.5], ["B", "8q", 0.2244, 0.3417, 0.5]], "relaxed_in": "r²SCAN", "starting_structure": "a calculated one, made by putting other elements into a structure from the Materials Project or the Crystallography Open Database and relaxing it with the learned potential PET-OMat"}, "values": {"anisotropy_constant_MJ_per_m3": 0.11, "anisotropy_energy_meV_per_magnetic_atom": 0.037, "easy_axis": "c", "hard_axis": "[1 0.27 0]", "direction_is_clear_of_the_k_point_error": true, "orbital_moments_μB": {"spins along c": {"Mn": 0.043}, "spins along [−0.44 1 0]": {"Mn": 0.023}}}, "ground_state": {"method": "r²SCAN", "program": "dft", "energy_above_hull_meV_per_atom": 34, "magnetic_order": "antiferromagnetic"}, "notes_on_the_results": {"notes": ["In the calculated order, spins are parallel out to 2.49 Å, and opposed in all of the Mn–Mn pairs at 3.26 Å and in all at 4.10 Å. The real crystal's pattern can be another.", "Spin–orbit coupling is added to the collinear state by second variation. In r²SCAN the spin moments within atomic spheres are Mn ±1.76 μB.", "The easiest direction is c. Spins along [−0.44 1 0] cost 0.0366 meV per magnetic atom more, and along [1 0.27 0], the hardest, 0.2691. The barrier between the first two is K = 0.112 MJ/m³, to within about 0.025 from the k-points and how they are summed. The order has less symmetry than the crystal, and this is for the domain whose spins are reversed by the shortest step along [1 −1 0] and kept by that along [110].", "In meV per magnetic atom, the energy along [−0.44 1 0] less that along c is made of +0.049 from spin–orbit coupling in second variation with smearing, +0.002 from removing the smearing and −0.014 from the dipolar fields between the atoms (without a sample's shape). Half the change in each element's spin–orbit energy is Hf +0.022, Mn +0.027, B +0.001. That splits what two elements cause together equally between them, and would add up to the first part if second order were exact.", "Orbital moments are means over a site's atoms, projected on orthogonalised (Löwdin) atomic orbitals, in second variation, and positive where parallel to the atom's spin.", "The dipolar part is summed over the spin density of the run without spin–orbit coupling. It leaves out each atom's field on itself, taking an atom to be all the points that lie nearest to it. With touching spheres as the atoms, it would be −0.017 meV per magnetic atom, in place of −0.014.", "In its projected form, r²SCAN sees the spin density only along the direction that is being tested, so a tilt of the spins away from that direction has no exchange field.", "The finest k-mesh has 1,728 points. The directions' energies are summed on it by tetrahedra, which have no smearing but converge more slowly with the k-mesh. The density, the spin and orbital moments and the elements' shares have a Gaussian smearing of 0.1 eV. The PAW data and the cutoff, of 528 eV, are the defaults of the DFT code."]}, "run_times": {"this_property": ["r²SCAN single point (24 atoms, 216 k-points, spin-polarised): 21 s on 8 vCPUs (Intel Xeon).", "NumPy and SciPy, dipolar sum over the spin density: 5 s on 8 vCPUs (Intel Xeon).", "r²SCAN single point with force-theorem magnetic anisotropy, continued from the converged state (24 atoms, 216 k-points, 1,728-point k-mesh for the non-self-consistent bands, spin-polarised): 8.5 min on 8 vCPUs (Intel Xeon).", "Together these used 71 vCPU-minutes."]}}